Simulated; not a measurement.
{"formula": "Cu2MgGeTe4", "space_group": "I-42m", "property": "point defect", "of": {"defect": "Sb on Ge's site"}, "method": {"name": "r²SCAN+rVV10 supercell at one k-point, searched from several starting structures in PBEsol, corrected for its size, and set against HSE06's band edges", "program": "VASP 6.6.1, with our DFT code for the band edges and the permittivity, and pydefect 0.10.1 for the correction", "known_error": "Twenty donors' levels were 0.15 eV from measured ones on average, but the seven deeper than 0.1 eV were 0.4 off and the worst 1.4; formation energies were 0.5 eV off for Schottky and Frenkel pairs, nearly all in halides, and a like calculation of neutral oxygen vacancies was 0.8 eV off."}, "notes": ["Charges from +1 to −1 were calculated, in a supercell of 48 atoms whose images lie 11.4 Å apart. There, at one mean-value k-point, away from Γ, VASP relaxed nine defect structures with PBEsol, and then, with r²SCAN+rVV10, the best at each charge that the defect held. A relaxation stops, often at its first step in the second functional, once it is predicted to gain under 4 meV more in the first or 8 meV in the second, and that gain is counted. One that runs out of steps may have up to 50 meV left. The size correction (after Kumagai and Oba) uses a static permittivity of 11.1 to 12.3 by axis, from our DFT code's perturbation theory with r²SCAN. That functional gives this crystal a direct gap of only 0.43 eV, so the permittivity is a rough one, from a coarse k-mesh that avoids the points of high symmetry.", "Only the nearest neighbours are listed, so longer bonds may be left out.", "The remaining notes are on the crystal's structure and ground state.", "The ground state's two gaps alone don't show whether spin–orbit coupling has inverted the bands.", "r²SCAN+rVV10 puts Cu's and Ag's filled d levels too high, so such a compound's gap is typically 0.6 to 1.1 eV too narrow, and can close.", "With spin–orbit coupling a gap in r²SCAN+rVV10 is usually too narrow, unless the bands are inverted, so it needn't be nearer the real one than the gap without."], "caution": "Some of these results are doubtful; see the notes after them.", "structure": {"cell": {"a": 6.142, "c": 11.887}, "sites": [["Cu", "4d", 0, 0.5, 0.25], ["Mg", "2a", 0, 0, 0], ["Ge", "2b", 0, 0, 0.5], ["Te", "8i", 0.2379, 0.2379, 0.3636]], "relaxed_in": "r²SCAN+rVV10", "starting_structure": "a calculated one from the Alexandria database"}, "values": {"host_band_gap_eV": 0.88, "stable_charges": [1, 0], "transition_levels": [{"charges": "+1/0", "above_valence_band_eV": 0.48, "below_conduction_band_eV": 0.4}], "formation_energy_with_fermi_level_at_valence_band_top_eV": {"+1": 0.52, "0": 1.0, "-1": 1.89}, "formation_energy_with_fermi_level_in_mid_gap_eV": 0.96, "growth_for_these_energies": {"favours_the_defect": "most", "chemical_potentials_from_elements_at_0_K_eV": {"Sb": -0.12, "Ge": 0.0}, "in_equilibrium_with": ["the phases into which the crystal would decompose, in its place", "elemental Ge", "solid GeTe from Alexandria", "solid GeSbTe₃ (structure by analogy)"]}, "unpaired_electrons": {"+1": 0, "0": 1}, "capture_of_a_carrier": {"charge_before": 0, "captures": "hole", "zero_phonon_line_eV": 0.48, "relaxation_energy_eV": 0.07, "mean_phonon_energy_meV": null, "huang_rhys_factor": null, "classical_barrier_to_nonradiative_capture_eV": null, "emission_peak_if_radiative_eV": 0.41, "emission_width_at_300_K_eV": 0.15}}, "ground_state": {"method": "r²SCAN+rVV10", "program": "our DFT code", "energy_above_hull_meV_per_atom": 31, "magnetic_order": "none"}, "notes_on_the_results": {"notes": ["Aligned by the mean electrostatic potential, HSE06's valence-band top lies 0.41 eV below r²SCAN+rVV10's, and its conduction-band bottom 0.10 eV above r²SCAN+rVV10's, whose gap is 0.36 eV with the supercell's settings. These values leave out spin–orbit coupling, which narrows the ground state's gap by 0.15 eV. Unless it is said below, a deep level stays put while those edges move, so its depth changes by that edge's shift.", "No negative state was found to be stable in the gap (though the crossing (0/−1) lies only 0.01 eV inside the conduction band).", "At a charge of +1, it has 4 Te at 2.79 Å, where Ge had 4 Te at 2.63 Å. At a charge of 0, with one unpaired electron and 67% of the atoms' spin on four Te and one Sb, it has 4 Te at 2.85 Å, where Ge had 4 Te at 2.63 Å.", "These energies put the crystal 31 meV per atom above its competing phases of other formulas, so it is taken as level with them, which narrows the chemical potentials' range or fixes them.", "At a charge of 0 the defect can capture a hole from the valence-band top, which frees 0.48 eV. The atoms then move, by 2.0 amu^½ Å in mass-weighted distance, and give 0.07 eV to phonons, so the emission peaks at 0.41 eV. They relax too little within the cell for the phonons' energy to be told from noise, but by a classical estimate the band is 0.15 eV wide at half its height at 300 K. As it came, that energy is 18 meV, for a Huang–Rhys factor of 4.0, which is only for information. The two states' parabolas cross 0.57 eV up, which is the classical barrier to capture without light. Any error in HSE06's gap passes into these energies. With so little relaxation the barrier can't be told from noise either. In our tests in GaN, this method's emission peaks were 0.15 to 0.9 eV too low.", "Not every starting structure settled in the search for a distortion that traps an electron at a charge of +1, so a lower state at a charge of 0 may have been missed."]}, "run_times": {"this_property": ["Our DFT code, r²SCAN single point, 2 runs (8 atoms): 12 s (75 k-points) and 17 s (200 k-points) on 4 vCPUs (Intel Xeon 6975P-C).", "Our DFT code, r²SCAN single point with band energies, 3 runs (8 atoms): from 18 s (75 k-points, bands at 4 k-points) to 72 s (5×5×5 k-mesh, bands at 70 k-points) on 4 vCPUs, summing to 1.9 min.", "Our DFT code, HSE06 single point with band energies (8 atoms, 75 k-points, bands at 2 k-points): 58 s on 16 vCPUs (AMD EPYC).", "Our DFT code, HSE06 single point (8 atoms, 75 k-points): 30 s on 16 vCPUs (AMD EPYC).", "Our DFT code, r²SCAN DFPT permittivity and Born charges with their ground state (8 atoms, 32 k-points): 7.1 min on 4 vCPUs (Intel Xeon 6975P-C).", "Our DFT code, r²SCAN DFPT Γ-point phonons with their ground state (8 atoms, 32 k-points): 16 min on 4 vCPUs (AMD EPYC 9R45).", "pydefect, finite-size charge corrections, 11 runs: 2 to 6 s each on 4 vCPUs (AMD EPYC), summing to 35 s.", "Its runs, timed or not, include those on the perfect crystal, and any on an element, but not those behind its hull of competing phases."]}}